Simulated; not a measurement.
{"formula": "CaSb4Te7", "space_group": "P-3m1", "property": "dielectric response", "method": {"name": "r²SCAN perturbation theory for the field, and r²SCAN+rVV10 finite displacements for the vibrations, at 0 K", "program": "dft", "known_error": "In our tests against measurements, in r²SCAN, electronic permittivities of main-group and closed-shell compounds were typically 4% too high (65 crystals), and static ones over 40 were from 6 to 130% too high, the largest worst (8, mostly measured at room temperature)."}, "notes": ["In our tests on crystals that have gaps under 1.5 eV and no Pb or Bi, the electronic permittivity was up to 40% off.", "The indices and the reflectance, at normal incidence, hold well below the gap and above the vibrations, and the polarisability is by Clausius and Mossotti's relation. A single permittivity is a mean over directions, and the single index and the reflectance follow from the mean electronic permittivity. The principal indices are listed lowest first, and the birefringence is their spread.", "Tensors have x along a and y in the plane of a and b, and a Born tensor is that of the atom at its site's listed position, with a row for each direction of the field. An element's sites are numbered in the structure's order.", "The listed frequencies are harmonic, at Γ and transverse, with each degenerate set given once. Stability away from Γ wasn't calculated.", "The remaining notes are on the crystal's structure and ground state.", "Without spin–orbit coupling, a narrow gap in r²SCAN+rVV10 of a compound of Sb, Te, Hg or Tl can be too wide as well as too narrow.", "With spin–orbit coupling a gap in r²SCAN+rVV10 is usually too narrow, so it needn't be nearer the real one than the gap without."], "caution": "Some of these results are doubtful; see the notes after them.", "structure": {"cell": {"a": 4.317, "c": 24.433}, "sites": [["Ca", "1a", 0, 0, 0], ["Sb", "2d", "1/3", "2/3", 0.1604], ["Sb", "2d", "1/3", "2/3", 0.4197], ["Te", "1b", 0, 0, 0.5], ["Te", "2c", 0, 0, 0.2282], ["Te", "2d", "1/3", "2/3", 0.6491], ["Te", "2d", "1/3", "2/3", 0.9218]], "relaxed_in": "r²SCAN+rVV10", "starting_structure": "a calculated one, made by putting other elements into a structure from the Materials Project or the Crystallography Open Database and relaxing it with the learned potential PET-OMat"}, "values": {"static_permittivity": 95.4, "electronic_permittivity": 24.7, "ionic_permittivity": 70.7, "refractive_index": 4.97, "principal_refractive_indices": [3.992, 5.391, 5.391], "birefringence": 1.399, "reflectance_below_the_gap": 0.442, "electronic_polarisability_Å3_per_formula_unit": 83.6, "static_permittivity_tensor": [[132, 0, 0], [0, 132, 0], [0, 0, 22.2]], "electronic_permittivity_tensor": [[29.1, 0, 0], [0, 29.1, 0], [0, 0, 15.9]], "born_charges_e": [{"site": "Ca", "mean": 3.3, "tensor": [[2.31, 0, 0], [0, 2.31, 0], [0, 0, 5.28]]}, {"site": "Sb1", "mean": 5.58, "tensor": [[7.07, 0, 0], [0, 7.07, 0], [0, 0, 2.6]]}, {"site": "Sb2", "mean": 6.61, "tensor": [[8.84, 0, 0], [0, 8.84, 0], [0, 0, 2.14]]}, {"site": "Te1", "mean": -5.25, "tensor": [[-6.41, 0, 0], [0, -6.41, 0], [0, 0, -2.94]]}, {"site": "Te2", "mean": -2.8, "tensor": [[-3.95, 0, 0], [0, -3.95, 0], [0, 0, -0.51]]}, {"site": "Te3", "mean": -3.81, "tensor": [[-5.41, 0, 0], [0, -5.41, 0], [0, 0, -0.62]]}, {"site": "Te4", "mean": -4.6, "tensor": [[-4.5, 0, 0], [0, -4.5, 0], [0, 0, -4.78]]}], "infrared_active_frequencies_cm-1": [16, 24, 62, 74, 96, 103, 107, 115, 158, 163, 172, 214], "permittivity_that_each_adds": [8.15, 0.01, 38.3, 18.7, 0.57, 0.47, 2.24, 0.14, 0.59, 0.72, 0.14, 0.63], "other_optical_frequencies_cm-1": [31, 46, 47, 67, 84, 108, 113, 119, 171, 176], "highest_polar_longitudinal_frequency_cm-1": 228}, "ground_state": {"method": "r²SCAN+rVV10", "program": "dft", "energy_above_hull_meV_per_atom": 21, "magnetic_order": "none"}, "notes_on_the_results": {"notes": ["The least direct gap is only 0.45 eV in r²SCAN+rVV10, whose gaps are usually too narrow, so the electronic permittivity and the figures that grow with it may be too large. In our tests r²SCAN's ε∞ was 7% above measurement in GaAs, but 29% in Cu₂O, whose band edge has d states.", "Of the 70.7 that the ions add to the mean permittivity, 38.3 comes from the vibration at 62 cm⁻¹ (kinetic energy 47% Te and 47% Sb), 18.7 from that at 74 cm⁻¹ (55% Te and 43% Sb) and 8.15 from that at 16 cm⁻¹ (51% Te and 46% Sb). The polar vibrations' mean frequency, weighted by what each adds and taken over inverse squares, is 39 cm⁻¹.", "The lowest optical vibration's kinetic energy is 51% Te and 46% Sb, and the highest one's 87% Ca.", "The lowest frequency is too near zero to tell whether the crystal would distort, since for such a vibration a real one under 20 cm⁻¹ can't be told from an imaginary one.", "Spin–orbit coupling closes the gap in r²SCAN+rVV10, so these values, which leave it out, may be far off.", "The structure's symmetry forbids piezoelectricity."]}, "run_times": {"this_property": ["r²SCAN+rVV10 finite-difference Γ-point phonons with their ground state, 2 runs (12 atoms): 9 s (144 k-points) and 16 s (441 k-points) on one H100 GPU.", "r²SCAN DFPT permittivity and Born charges with their ground state (12 atoms, 144 k-points, further k-points of its own for the field's response): 5.8 min on 4 vCPUs (Intel Xeon 6975P-C).", "Together these used 23 vCPU-minutes and 25 s of an H100."]}}